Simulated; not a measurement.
{"formula": "La8Co2Pd3", "space_group": "C2/m", "property": "relaxed structure and formation energy", "method": {"name": "r²SCAN", "program": "dft", "known_error": "On alloys and other crystals with few anions or none in our tests, it missed measured formation enthalpies by 0.05 eV per atom and volumes by 1.5% on average. Its competing phases and elements may have used any of our builds. Put on one zero, their energies agreed within 0.13 meV per atom in nine of ten, but about one magnetic run in fifty ended in another state."}, "notes": ["A learned potential took the relaxation's first steps, and DFT finished it. No distortion of lower symmetry was looked for, except any that an order of spins or orbitals brings, so the crystal may be unstable against one.", "The hull is built from a list of measured and predicted phases of these elements, in the same method. Most of those were relaxed by a learned potential and then loosely by DFT, which in a few left the potential's cell as it was.", "In our tests the cohesive energies of 22 transition metals missed by 0.4 eV per atom on average, and a compound carries its elements' errors in proportion.", "The states at the Fermi level are averaged over about 0.1 eV.", "A label such as La1 counts that element's sites, in the structure's order.", "Our list of phases has no other structure of this formula, so none was compared.", "r²SCAN puts the magnetic metals Cr, Fe and Co too low in energy beside many of their compounds, so one that has been made can seem unstable, most of all where that element is among its competing phases. In our tests, the formation energies of CoSb, Co₂P, Zr₂Co, HfCo₂, FeGe, FeSi and Cr₃Si lay about 0.1 to 0.2 eV per atom above measured ones, but those of Pt's alloys with Cr or Fe (CrPt₃, FePt, FePt₃ and Fe₃Pt) lay about as far below."], "values": {"formation_energy_eV_per_atom": -0.317, "energy_above_hull_meV_per_atom": 110, "cohesive_energy_eV_per_atom": 4.41, "band_gap_eV": 0.0, "states_at_fermi_level_per_eV_per_atom": 0.83, "unenhanced_sommerfeld_coefficient_mJ_per_K2_per_mol_of_atoms": 1.96, "density_g_per_cm3": 6.44, "volume_Å3_per_atom": 30.69, "magnetic_order": "none", "dimensions_of_bonding": 3, "is_polar": false, "nearest_neighbours_Å": {"La–Co": 2.59, "La–Pd": 2.95}, "neighbours": {"La1": "1 Co at 2.78 Å, 3 Pd (2 at 2.96 and 1 at 3.03 Å) and 2 La at 3.89 Å", "La2": "1 Co at 2.59 Å, 2 Pd at 2.95 Å and 4 La (2 at 3.85 and 2 at 3.90 Å)", "La3": "2 Co at 2.85 and 2.86 Å, 2 Pd at 2.96 and 3.00 Å and 4 La at 3.85 to 3.90 Å", "Co": "6 La at 2.59 to 2.86 Å [octahedron, uneven bonds, angles 85 to 97°]", "Pd1": "6 La (4 at 3.00 and 2 at 3.03 Å) [octahedron, angles 86 to 94°]", "Pd2": "6 La (2 at 2.95 and 4 at 2.96 Å) [octahedron, angles 81 to 100°]"}, "lowest_mixture_of_other_formulas": [{"formula": "La7Pd3", "space_group": "P6_3mc", "share_of_atoms": 0.577, "formation_energy_eV_per_atom": -0.534, "structure_is_from": "the Materials Project"}, {"formula": "LaCo", "space_group": "P6_3/mmc", "share_of_atoms": 0.308, "formation_energy_eV_per_atom": -0.07, "structure_is_from": "our own calculations"}, {"formula": "LaPd", "space_group": "Cmcm", "share_of_atoms": 0.115, "formation_energy_eV_per_atom": -0.844, "structure_is_from": "the Materials Project"}], "energy_above_that_mixture_meV_per_atom": 110}, "structure": {"cell": {"a": 14.622, "b": 8.412, "c": 6.87, "beta": 109.2}, "sites": [["La", "4i", 0.1298, 0, 0.7361], ["La", "4i", 0.363, 0, 0.2733], ["La", "8j", 0.1347, 0.2456, 0.2599], ["Co", "4i", 0.2528, 0, 0.502], ["Pd", "2a", 0, 0, 0], ["Pd", "4h", 0, 0.2531, 0.5]], "relaxed_in": "r²SCAN", "before_relaxation": {"source": "a calculated one from the Alexandria database", "space_group": "C2/m", "cell": {"a": 14.758, "b": 8.359, "c": 6.882, "beta": 109.59}, "sites": [["La", "4i", 0.1296, 0, 0.7404], ["La", "4i", 0.3646, 0, 0.2661], ["La", "8j", 0.1357, 0.246, 0.2626], ["Co", "4i", 0.2521, 0, 0.5026], ["Pd", "2a", 0, 0, 0], ["Pd", "4h", 0, 0.2537, 0.5]]}}, "notes_on_the_results": {"notes": ["The formation energy is relative to double hcp La, ferromagnetic fcc Co (lower in r²SCAN than its usual form) and fcc Pd (ferromagnetic in r²SCAN, unlike the real metal; the moments lower that metal by about 10 meV per Pd atom).", "No lower state came from starting with parallel or opposed spins. The first, coarse run had moments, which died in the relaxation."]}, "run_times": {"relaxation_and_ground_state": ["The learned potential PET-OMat, first guess at the structure, which DFT may not use (13 atoms): 9 s on 4 vCPUs (Intel Xeon).", "r²SCAN single point (13 atoms, 30 k-points, spin-polarised): 86 s on 4 vCPUs (Intel Xeon).", "r²SCAN single point, 12 runs (13 atoms): from 13 s (135 k-points, light settings) to 88 s (135 k-points, spin-polarised, light settings) on 16 vCPUs (Intel Xeon), summing to 11 min.", "r²SCAN relaxation, 2 runs (13 atoms, 120 k-points, spin-polarised, 6 steps): 2.6 to 3.4 min each on 16 vCPUs (Intel Xeon).", "r²SCAN single point with band energies (13 atoms, 135 k-points, bands at 150 k-points): 75 s on 16 vCPUs (Intel Xeon).", "Together these used 5.1 vCPU-hours."]}}